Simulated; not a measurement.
{"formula": "SrAl2Ge2O8", "space_group": "P-3", "property": "Seebeck coefficient against doping and temperature", "of": {"carriers": "electrons"}, "method": {"name": "Boltzmann equation at a constant relaxation time, on r²SCAN's bands with spin–orbit coupling", "program": "The DFT code and BoltzTraP2 26.3.1", "known_error": "In our only tests with gaps over 1 eV in r²SCAN, on three oxides and TiCoSb, whose gaps reach 2.2 eV, it fell short of all 14 measured coefficients, typically by a third."}, "notes": ["BoltzTraP2 interpolated the bands from 96 k-points that symmetry leaves distinct, and misses further points near the edges by about 2 meV.", "Each mass is that of one parabolic band with as many electrons and the same conductivity or Seebeck coefficient.", "The values without an axis are for grains of all orientations side by side.", "While one sign of carrier conducts, the coefficient depends on how the relaxation time changes with energy, and not on its length. The second set of values has scattering in proportion to the density of states, which in doped crystals missed measurements by more, nearly always falling short, and sometimes had the wrong sign.", "The highest power factor is sought among the dopings of 10¹⁷ to 10²¹ per cm³ that give the coefficient the carriers' own sign, and leave the Fermi level within 0.5 eV of the gap.", "Doping only moves the Fermi level in the static crystal's bands, which is crude at 10²¹ per cm³. Phonon drag and polarons are left out, and whether the crystal can be so doped or so heated isn't calculated.", "The remaining notes are on the crystal's structure and ground state.", "The gap in r²SCAN is typically 20 to 30% too narrow, by our tests."], "caution": "Some of these results are doubtful; see the notes after them.", "values": {"net_doping_per_cm3": [1e+18, 1e+19, 1e+20, 1e+21], "seebeck_coefficient_microvolt_per_K": {"300 K": [-390, -201, -62, null], "600 K": [-480, -285, -114, null], "900 K": [-534, -337, -155, null]}, "seebeck_coefficient_with_scattering_by_density_of_states_microvolt_per_K": {"300 K": [-341, -158, -39, null], "600 K": [-432, -238, -79, null], "900 K": [-484, -288, -113, null]}, "seebeck_coefficient_by_axis_microvolt_per_K": {"a": {"300 K": [-390, -201, -62, null], "600 K": [-480, -285, -115, null], "900 K": [-534, -337, -156, null]}, "c": {"300 K": [-390, -200, -62, null], "600 K": [-480, -285, -114, null], "900 K": [-533, -337, -155, null]}}, "conductivity_over_relaxation_time_1e18_per_ohm_m_s": {"300 K": [0.062, 0.62, 5.9, null], "600 K": [0.06, 0.6, 5.8, null], "900 K": [0.059, 0.59, 5.7, null]}, "conductivity_over_relaxation_time_by_axis_1e18_per_ohm_m_s": {"a": {"300 K": [0.064, 0.63, 6.1, null], "600 K": [0.062, 0.62, 6.0, null], "900 K": [0.061, 0.6, 5.9, null]}, "c": {"300 K": [0.058, 0.58, 5.6, null], "600 K": [0.057, 0.57, 5.5, null], "900 K": [0.055, 0.55, 5.3, null]}}, "fermi_level_above_the_conduction_band_bottom_eV": {"300 K": [-0.05, 0.02, 0.17, null], "600 K": [-0.16, -0.03, 0.15, null], "900 K": [-0.29, -0.1, 0.13, null]}, "conductivity_mass_in_electron_masses": {"300 K": [0.45, 0.46, 0.48, null], "600 K": [0.47, 0.47, 0.48, null], "900 K": [0.48, 0.48, 0.49, null]}, "seebeck_mass_in_electron_masses": {"300 K": [0.45, 0.45, 0.45, null], "600 K": [0.45, 0.45, 0.46, null], "900 K": [0.46, 0.46, 0.46, null]}, "highest_power_factor_over_relaxation_time_1e10_W_per_m_K2_s": {"300 K": 2.8, "600 K": 7.7, "900 K": 14}, "doping_at_that_power_factor_per_cm3": {"300 K": 3e+19, "600 K": 8e+19, "900 K": 1e+20}, "seebeck_coefficient_at_that_power_factor_microvolt_per_K": {"300 K": -130, "600 K": -131, "900 K": -135}, "gap_of_these_bands_eV": 4.56}, "structure": {"cell": {"a": 5.314, "c": 7.766}, "sites": [["Sr", "1a", 0, 0, 0], ["Al", "2d", "1/3", "2/3", 0.2815], ["Ge", "2d", "1/3", "2/3", 0.7194], ["O", "2d", "1/3", "2/3", 0.5006], ["O", "6g", -0.0007, 0.392, 0.1964]], "relaxed_in": "r²SCAN", "starting_structure": "a calculated one, made by putting other elements into a structure from the Materials Project or the Crystallography Open Database and relaxing it with the learned potential PET-OMat"}, "ground_state": {"method": "r²SCAN", "program": "dft", "energy_above_hull_meV_per_atom": 12, "magnetic_order": "none"}, "notes_on_the_results": {"notes": ["The bands have a gap of 4.56 eV, against a gap of 4.56 eV without spin–orbit coupling.", "Within 0.3 eV of their bottom, the conduction bands have minima at Γ (one valley).", "A null Seebeck coefficient at one doping is where the Fermi level would lie over 0.5 eV beyond the gap, which wasn't calculated."]}, "run_times": {"this_property": ["r²SCAN+SOC single point with band energies, 3 runs (13 atoms, 48 k-points): from 10 s (bands at 38 k-points) to 16 s (bands at 70 k-points) on 16 vCPUs (AMD EPYC), summing to 38 s.", "BoltzTraP2, band interpolation and Boltzmann transport (13 atoms, 11 bands, 96 irreducible k-points): 6 s on 4 vCPUs (AMD EPYC).", "BoltzTraP2, band interpolation and search for valleys (13 atoms, 11 bands, 96 irreducible k-points): 3 s on 4 vCPUs (AMD EPYC).", "Together these used 11 vCPU-minutes."]}}